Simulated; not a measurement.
{"what": "The passage of one N atom through graphene with a four-atom hole (one C and its three neighbours) whose 6 rim atoms each carry one H.", "series": ["Non-metal atoms through graphene with a four-atom hole (one C and its three neighbours) whose 6 rim atoms each carry one H (the atom changes)", "N atoms through openings in graphene (the opening changes)"], "method": "Plane-wave PAW DFT in VASP 6.6.1, with Gaussian smearing of 0.05 eV, and a correction of the energy for the cell's dipole. Structures, and every value that names no other method, are from r²SCAN+rVV10 on a shifted 2×2 k-mesh, at its own lattice constant. Structures, paths and vibrations are on quicker settings (450 eV, coarser grids and softer datasets), and the values under energies are single points at 500 eV. At each minimum and top the next lower total moment was tried too. So was the next higher, if the free guest and the empty sheet have that much, if moments were opposed, or if the gap for turning a spin was under 1.2 eV. Where a low-lying state had two or more unpaired electrons on separate atoms, one start with those opposed was tried as well. The values of HSE06+D3(BJ), rev-vdW-DF2, RPBE+D3(0) are single points at those structures, from r²SCAN+rVV10's lowest spin state and any of another total within 0.4 eV, and not their own minima or saddles. D3 is added by the library dftd3, with no three-body term. Each value under energies includes the change that r²SCAN+rVV10 gave on a shifted 4×4 k-mesh. The periodic cell is neutral, with one guest, and the sheet free-standing, with no substrate or field. Spin is collinear, with no spin–orbit coupling. Energies are static, with no zero-point or thermal terms, except where they say so.", "search": "The learned potential PET-MAD-S 1.6 proposed the structures: it dropped the atom on up to ten spots of each face (or of one, where they're alike) and put it at 16 random places in the sheet, all within 3.1 Å of the defect's middle, and relaxed 1 way through, of which 1 had its minima relaxed in DFT. The minima and tops given here were then relaxed in r²SCAN+rVV10, with every atom free and the cell fixed, by our own optimiser. A hop's images were roughly relaxed across it, each with a spring to its proposed place, and its saddle was then converged with no spring. A saddle's order was tested only in the guest's own vibrations. The atom was also dropped into the widest channel in r²SCAN+rVV10 itself, and straight over the potential's best landing if that lay within the sheet and no other drop had reached it. The potential disfavours an unbonded atom, so DFT also tried it in the widest straight channel, which promised no lower way. The path is the lowest over all those hops, which may be joined through copies by symmetry. Hops that looked far lower than the highest weren't climbed. No path was tried on which the atom stays behind in place of one of the sheet's, or carries one away, so a lower route may exist.", "lab_check": "This kind missed its only measured barrier: r²SCAN+rVV10 gives 4.2 eV for H through flat graphene, four times the 1.0 eV that one lab infers for it (Sun et al., arXiv:1912.09220), perhaps of another process. H's binding to graphene is within 3% of a value inferred from its lifetime on graphite, and Si's bond in graphene's vacancy within 4% of its imaged length. Six of seven observed sites or moments are right. The exception is H on h-BN, which is seen on B in a thin film, and here rests unbonded. Nothing is checked for the chalcogenides, or for a barrier at a defect.", "known_errors": "The search can miss a lower path or minimum. Two random cases that were searched again, harder and from another seed, gave the same within 1 meV, which is too few to say how often. The cell's size is still untested for atoms. The other functionals are at the main one's lattice constant, so part of their spread is strain. In graphene and h-BN, RPBE gains about 0.8 eV for each Å by which the sheet's bonds lengthen in all, which can be most of a low barrier, and rev-vdW-DF2 a third of that. ", "definitions": "A minimum counts if the guest has pulled none of the sheet's atoms from its place and lies within 3.9 Å of the defect's axis, or else only where no other was found. A landing is the lowest such one that an atom dropped from that side relaxed into, which can lie within the sheet, or any lower one on the paths at over 0.5 Å from the middle on that side, if the way from there has the same top. A barrier is the path's top over that landing, so it leaves out the energy to get away again afterwards. The binding energy is the free atom's and the empty sheet's, less that of the deepest minimum that counts, which needn't lie on the path. A height is over the sheet's middle plane, as that lies about the atom. ", "doubts": ["Some of these results are doubtful; see the notes after them."], "empty_sheet": {"cell": "C68H6", "lattice_constant_A": 2.456, "faces_are_alike": true, "widest_straight_channel_radius_to_the_nuclei_A": 1.65, "buckling_A": 1.88, "cell_moment_muB": {"r²SCAN+rVV10": 2.0, "HSE06+D3(BJ)": 2.0, "rev-vdW-DF2": 2.0, "RPBE+D3(0)": 2.0}, "about": "It was relaxed from the lowest form that an earlier search, in our DFT code, had found from starts near the plain cut. One whose atoms have hopped to other sites could be lower.", "largest_move_as_the_opening_relaxed_A": 1.59}, "free_atom_moment_muB": {"r²SCAN+rVV10": 3.0, "HSE06+D3(BJ)": 3.0, "rev-vdW-DF2": 3.0, "RPBE+D3(0)": 3.0}, "outcome": "A trap lies on the path, out of which the atom has to climb about 3.9 eV in r²SCAN+rVV10, more than the barrier from above. In r²SCAN+rVV10 the opening holds the atom 3.0 eV more tightly than the perfect sheet's face does, so getting away costs more than passing.", "energies": {"barrier_from_above_eV": {"r²SCAN+rVV10": 1.19, "HSE06+D3(BJ)": 1.32, "rev-vdW-DF2": 1.2, "RPBE+D3(0)": 1.15}, "binding_energy_eV": {"r²SCAN+rVV10": 3.45, "HSE06+D3(BJ)": 3.58, "rev-vdW-DF2": 3.89, "RPBE+D3(0)": 3.64}, "top_over_the_free_atom_eV": {"r²SCAN+rVV10": -0.82, "HSE06+D3(BJ)": -0.84, "rev-vdW-DF2": -1.36, "RPBE+D3(0)": -1.14}, "top_over_the_deepest_minimum_eV": {"r²SCAN+rVV10": 2.62, "HSE06+D3(BJ)": 2.74, "rev-vdW-DF2": 2.53, "RPBE+D3(0)": 2.5}, "deepest_minimum_over_half_a_molecule_of_N₂_eV": {"r²SCAN+rVV10": 1.33, "HSE06+D3(BJ)": 1.29, "rev-vdW-DF2": 1.23, "RPBE+D3(0)": 1.39}, "top_over_half_a_molecule_of_N₂_eV": {"r²SCAN+rVV10": 3.95, "HSE06+D3(BJ)": 4.03, "rev-vdW-DF2": 3.76, "RPBE+D3(0)": 3.89}, "deepest_minimum_over_an_adatom_on_the_perfect_sheet_eV": {"r²SCAN+rVV10": -2.99, "HSE06+D3(BJ)": -3.17, "rev-vdW-DF2": -3.1, "RPBE+D3(0)": -2.99}, "top_over_an_adatom_on_the_perfect_sheet_eV": {"r²SCAN+rVV10": -0.37, "HSE06+D3(BJ)": -0.43, "rev-vdW-DF2": -0.57, "RPBE+D3(0)": -0.48}}, "agreement": {"barrier_from_above": "The 4 functionals span 0.17 eV (14% of r²SCAN+rVV10's value), and agree on the sign.", "binding_energy": "The 4 functionals span 0.44 eV (13% of r²SCAN+rVV10's value), and agree on the sign.", "top_over_the_free_atom": "The 4 functionals span 0.54 eV (66% of r²SCAN+rVV10's value), and agree on the sign."}, "the_guest's_vibrations_per_cm": {"about": "Harmonic, and negative where imaginary. The sheet is held still, so the top's lowest, which is taken as the one along the path, can be real. Those under about 100, or 200 for H, are within the noise.", "at_the_landing_from_above": [481, 529, 760], "at_the_top": [190, 327, 734]}, "what_zero_point_energy_would_add_to_the_barrier_eV": -0.04, "landing_from_above": {"height_A": 0.86, "nearest_neighbours_A": {"C": [1.53, 1.54, 1.55]}, "moment_in_the_guest's_paw_sphere_muB": 0.01, "guest_bader_charge_e": -0.69, "largest_move_of_a_sheet_atom_A": 0.32, "cell_moment_muB": {"r²SCAN+rVV10": 1.0, "HSE06+D3(BJ)": 1.0, "rev-vdW-DF2": 1.0, "RPBE+D3(0)": 1.0}}, "deepest_minimum": {"height_A": 0.16, "nearest_neighbours_A": {"C": [1.45, 1.45]}, "moment_in_the_guest's_paw_sphere_muB": 0.64, "guest_bader_charge_e": -0.8, "largest_move_of_a_sheet_atom_A": 2.25, "cell_moment_muB": {"r²SCAN+rVV10": 1.0, "HSE06+D3(BJ)": 1.0, "rev-vdW-DF2": 1.0, "RPBE+D3(0)": 1.0}}, "top_of_the_path": {"height_A": 0.69, "nearest_neighbours_A": {"C": [1.43]}, "moment_in_the_guest's_paw_sphere_muB": 0.05, "guest_bader_charge_e": -0.53, "largest_move_of_a_sheet_atom_A": 0.65, "cell_moment_muB": {"r²SCAN+rVV10": 3.0, "HSE06+D3(BJ)": 3.0, "rev-vdW-DF2": 1.0, "RPBE+D3(0)": 1.0}, "energy_of_deforming_the_sheet_alone_eV": 1.37}, "held_in_the_widest_channel": {"about": "In r²SCAN+rVV10 on the quicker settings, with the atom held at the height at which that is narrowest, and all else roughly relaxed on a spring. It needn't be a minimum or a saddle.", "over_the_free_atom_eV": 0.51}, "lower_minimum_with_an_atom_of_the_sheet_out_of_its_place": {"under_the_deepest_that_counts_on_the_quicker_settings_eV": 1.93, "height_A": 0.07, "from_the_axis_A": 1.52, "nearest_neighbours_A": {"H": [1.01], "C": [1.38, 1.47]}, "sheet_bonds_opened": ["C–H from 1.08 to 2.03 Å"]}, "path": {"about": "From above to below, in r²SCAN+rVV10 on the quicker settings and the coarser mesh. Energies count from the landing from above, and the images' include the smearing's entropy. Images are only roughly relaxed, on springs, and can lie a few per cent over a saddle. Of two humps in a hop that mirror each other only one was climbed.", "steps": [{"minimum_eV": 0.0, "height_A": 0.86, "nearest_neighbours_A": {"C": [1.53, 1.54, 1.55]}}, {"hop": "climbed", "top_eV": 1.19, "images_height_A": [0.86, 0.75, 0.69, 0.78, 0.46, 0.32], "images_eV": [0.0, 0.44, 1.19, -0.95, -2.63, -2.7], "images_cell_moment_muB": [1.0, 1.0, 1.0, 1.0, 1.0, 1.0]}, {"minimum_eV": -2.7, "height_A": 0.32, "nearest_neighbours_A": {"H": [1.01], "C": [1.39, 1.49]}}, {"hop": "it gave no reliable top, but its images lie well under the highest hop's", "highest_image_eV": -0.48}, {"minimum_eV": -2.7, "height_A": -0.32, "nearest_neighbours_A": {"H": [1.01], "C": [1.39, 1.49]}}, {"hop": "a copy of another by symmetry", "top_eV": 1.19, "images_height_A": [-0.32, -0.46, -0.78, -0.69, -0.75, -0.86], "images_eV": [-2.7, -2.63, -0.95, 1.19, 0.44, 0.0], "images_cell_moment_muB": [1.0, 1.0, 1.0, 1.0, 1.0, 1.0]}, {"minimum_eV": 0.0, "height_A": -0.86, "nearest_neighbours_A": {"C": [1.53, 1.54, 1.55]}}], "crosses_this_far_from_the_axis_A": 1.4}, "structures": {"about": "Cartesian positions in Å, from r²SCAN+rVV10, of the guest and then of 24 of the sheet's atoms about its way.", "cell": [[14.737, 0.0, 0.0], [-7.368, 12.762, 0.0], [0.0, 0.0, 14.0]], "empty": ["C -1.37 2.21 0.94", "C -1.26 3.56 0.55", "C 1.23 -2.29 -0.94", "C 2.45 -2.87 -0.55", "C 2.52 0.05 -0.02", "C 3.68 -0.70 -0.20", "C 1.30 2.15 0.02", "C 2.51 1.45 0.00", "C 3.68 -2.13 -0.36", "C -3.67 -0.69 0.26", "C -2.44 -4.26 -0.13", "C -3.65 -2.11 0.00", "C -2.43 -2.83 -0.26", "C -2.55 0.05 0.68", "C -2.54 1.46 0.69", "C 0.00 -4.30 -0.34", "C -1.23 -2.23 -0.68", "C -0.01 -2.93 -0.69", "H -1.23 -1.19 -0.97", "H -1.64 -0.48 0.97", "H -0.53 1.70 1.39", "H 0.41 1.59 -0.17", "H 1.58 -0.44 0.17", "H 1.21 -1.31 -1.39"], "landing_from_above": ["N 0.06 -2.02 0.34", "C -1.37 2.22 0.94", "C -1.26 3.56 0.55", "C 1.14 -2.16 -0.77", "C 2.44 -2.84 -0.40", "C 2.51 0.06 0.08", "C 3.67 -0.69 -0.07", "C 1.30 2.16 0.05", "C 2.51 1.46 0.06", "C 3.65 -2.13 -0.19", "C -3.65 -0.68 0.30", "C -2.44 -4.24 -0.19", "C -3.62 -2.12 0.07", "C -2.42 -2.82 -0.18", "C -2.54 0.05 0.70", "C -2.54 1.46 0.70", "C 0.00 -4.40 -0.56", "C -1.15 -2.13 -0.62", "C -0.02 -3.02 -0.82", "H -1.28 -1.27 -1.28", "H -1.63 -0.46 0.99", "H -0.54 1.72 1.41", "H 0.41 1.59 -0.13", "H 1.57 -0.41 0.29", "H 1.21 -1.33 -1.46"], "deepest_minimum": ["N 1.27 -0.73 -0.29", "C -1.36 2.21 0.91", "C -1.26 3.54 0.50", "C 1.24 -2.10 -0.78", "C 2.50 -2.86 -0.41", "C 2.44 -0.02 -0.78", "C 3.73 -0.74 -0.41", "C 1.27 2.14 -0.29", "C 2.44 1.45 -0.39", "C 3.71 -2.14 -0.31", "C -3.70 -0.67 0.50", "C -2.46 -4.24 0.03", "C -3.66 -2.11 0.28", "C -2.45 -2.82 0.04", "C -2.59 0.08 0.91", "C -2.56 1.48 0.79", "C 0.00 -4.25 -0.23", "C -1.22 -2.17 -0.29", "C -0.03 -2.84 -0.39", "H -1.21 -1.11 -0.49", "H -1.69 -0.42 1.25", "H -0.48 1.67 1.25", "H 0.35 1.61 -0.49", "H 2.39 -0.05 -1.89", "H 1.24 -2.04 -1.89"], "top_of_the_path": ["N -0.66 -1.17 0.44", "C -1.39 2.22 1.01", "C -1.26 3.56 0.58", "C 1.24 -2.28 -0.93", "C 2.48 -2.87 -0.59", "C 2.53 0.04 0.02", "C 3.69 -0.70 -0.21", "C 1.31 2.14 0.10", "C 2.52 1.44 0.04", "C 3.69 -2.13 -0.38", "C -3.69 -0.68 0.35", "C -2.44 -4.23 -0.08", "C -3.65 -2.12 0.15", "C -2.45 -2.82 -0.10", "C -2.61 0.06 0.88", "C -2.56 1.47 0.76", "C 0.02 -4.28 -0.36", "C -1.21 -2.06 -0.54", "C 0.04 -2.92 -0.69", "H -1.46 -1.53 -1.48", "H -1.86 -0.46 1.48", "H -0.57 1.71 1.48", "H 0.42 1.55 -0.03", "H 1.60 -0.44 0.25", "H 1.21 -1.28 -1.34"]}, "notes_on_the_results": {"doubts": ["At the top of the path the final single point has a moment of 3.0 μB, and the search had 1.0, so the structure may not be that state's own."]}, "run_times": ["r²SCAN+rVV10 relaxations of the perfect sheet's unit in VASP, at eight lattice constants (2 atoms): 292 s on 8 vCPUs (AMD EPYC).", "r²SCAN+rVV10 relaxation in VASP, with any trials of other spin states, 8 runs (74 to 75 atoms): 2,110 to 15,083 s each on 16 vCPUs (AMD EPYC).", "a search for resting places and paths, by the learned potential PET-MAD-S 1.6 (75 atoms): 1,119 s on 8 vCPUs (AMD EPYC).", "r²SCAN+rVV10 relaxation of one image across its path, in VASP, 10 runs (75 atoms): 1,056 to 7,451 s each on 16 vCPUs (AMD EPYC, Intel Xeon).", "r²SCAN+rVV10 search for a saddle in VASP, with the guest's vibrations and any trials of other spin states there (75 atoms): 6,571 s on 16 vCPUs (Intel Xeon).", "r²SCAN+rVV10 search for a saddle in VASP, which didn't settle (75 atoms): 22,841 s on 16 vCPUs (AMD EPYC).", "single points in VASP, with any trials of other spin states, by r²SCAN+rVV10, rev-vdW-DF2, RPBE+D3(0), 4 runs (74 to 75 atoms): 5,426 to 16,764 s each on 16 vCPUs (AMD EPYC, Intel Xeon).", "single points in VASP, with any trials of other spin states, by r²SCAN+rVV10, HSE06+D3(BJ), 4 runs (74 to 75 atoms): 4,474 to 16,977 s each on 32 vCPUs (AMD EPYC).", "single points in VASP, with any trials of other spin states, by r²SCAN+rVV10 (74 atoms): 3,626 s on 16 vCPUs (Intel Xeon).", "the guest's vibrations by finite differences, in r²SCAN+rVV10, in VASP (75 atoms): 1,836 s on 16 vCPUs (AMD EPYC).", "single points in VASP, with any trials of other spin states, by r²SCAN+rVV10, rev-vdW-DF2, RPBE+D3(0), 2 runs (1 to 2 atoms): 185 to 362 s each on 8 vCPUs (AMD EPYC, Intel Xeon).", "single points in VASP, with any trials of other spin states, by r²SCAN+rVV10, HSE06+D3(BJ), 2 runs (1 to 2 atoms): 123 to 265 s each on 8 vCPUs (AMD EPYC, Intel Xeon).", "single points in VASP, with any trials of other spin states, by r²SCAN+rVV10 (1 atoms): 145 s on 8 vCPUs (AMD EPYC).", "r²SCAN+rVV10 relaxation in VASP, with any trials of other spin states (2 atoms): 235 s on 8 vCPUs (AMD EPYC)."]}